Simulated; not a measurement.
{"formula": "BiGa2RuO8", "space_group": "Cmmm", "property": "magnetic ground state among collinear orders", "method": {"name": "r²SCAN", "program": "dft", "known_error": "On insulators without a U in our tests, it told rightly whether a magnet has a net moment or is an antiferromagnet in 124 of 135, missed measured ordered moments by 0.4 μB on average, and gave an order to 9 of 22 that really have none. Its competing phases and elements may have used any of our builds. Put on one zero, their energies agreed within 0.13 meV per atom in nine of ten, but about one magnetic run in fifty ended in another state."}, "notes": ["The moments are spins alone, and a site's is that within a sphere whose radius is about 0.4 of its atom's shortest bond. That holds only a third to three quarters of a 4d or 5d ion's spin.", "A label such as O3 counts that element's sites, in the structure's order.", "The values with spin–orbit coupling rest on a further run, with no atom moved and the spins started along c. All the others leave it out.", "The magnetic orders were compared without spin–orbit coupling, which is strong on Ru, and can change which is lowest."], "caution": "Some of these results are doubtful; see the notes after them.", "values": {"magnetic_order": "antiferromagnetic", "kind_of_order_is_decided_in_this_method": true, "net_moment_μB_per_formula_unit": 0.0, "site_moments_μB": {"Ru": [0.56, -0.56], "O3": [0.05, -0.05]}, "with_spin_orbit": {"sizes_of_spin_moments_μB": {"Ru": 0.55}}, "without_it_on_the_same_k_points": {"sizes_of_spin_moments_μB": {"Ru": 0.56}}, "list_of_orders": [{"order": "the ground state's order (spins opposed in all of the Ru–Ru pairs at 4.58 Å and all at 6.29 Å)", "energy_meV_per_magnetic_atom": -25}, {"order": "spins opposed in all of the Ru–Ru pairs at 4.58 Å and none at 6.29 Å", "energy_meV_per_magnetic_atom": -22}, {"order": "spins opposed in half of the Ru–Ru pairs at 4.58 Å and all at 6.29 Å", "energy_meV_per_magnetic_atom": -19.6}, {"order": "spins opposed in half of the Ru–Ru pairs at 4.58 Å and none at 6.29 Å", "energy_meV_per_magnetic_atom": -16.0}, {"order": "parallel spins", "energy_meV_per_magnetic_atom": 0}]}, "structure": {"cell": {"a": 6.454, "b": 6.513, "c": 6.286}, "sites": [["Bi", "2a", 0, 0, 0], ["Ga", "4l", 0, 0.5, 0.2533], ["Ru", "2d", 0, 0, 0.5], ["O", "4g", 0.3192, 0, 0], ["O", "4h", 0.2939, 0, 0.5], ["O", "8n", 0, 0.2005, 0.2694]], "relaxed_in": "r²SCAN", "starting_structure": "a calculated one from the Alexandria database"}, "ground_state": {"method": "r²SCAN", "program": "dft", "energy_above_hull_meV_per_atom": 61}, "notes_on_the_results": {"notes": ["By their coarse meshes of k-points, the list's energies can be several meV off.", "Spins are opposed in all of the Ru–Ru pairs at 4.58 Å and in all at 6.29 Å.", "This is the lowest state found from seven collinear starts. The list's distances and energies, per Ru, are from rougher runs with fewer k-points, on the structure relaxed from parallel spins. With the full k-points, and relaxed only where that promised a gain, this state lies 25 meV per Ru below parallel spins. Relaxing this order promised next to no gain, so its structure is the one to which the parallel start relaxed. The list leaves out further states, from −4.4 up. In the list, the state at 0 is a metal.", "Without a U, the gap in r²SCAN of a compound with moments on an open d shell can be several times too narrow."]}}